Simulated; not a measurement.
{"formula": "Ti2Ga", "space_group": "Cmcm", "property": "relaxed structure and formation energy", "method": {"name": "r²SCAN", "program": "dft", "known_error": "On alloys and other crystals with few anions or none in our tests, it missed measured formation enthalpies by 0.05 eV per atom and volumes by 1.5% on average. Its competing phases and elements may have used any of our builds. Put on one zero, their energies agreed within 0.13 meV per atom in nine of ten, but about one magnetic run in fifty ended in another state."}, "notes": ["A learned potential took the relaxation's first steps, and DFT finished it. No distortion of lower symmetry was looked for, except any that an order of spins or orbitals brings, so the crystal may be unstable against one.", "The hull is built from a list of measured and predicted phases of these elements, in the same method. Most of those were relaxed by a learned potential and then loosely by DFT, which in a few left the potential's cell as it was.", "In our tests the cohesive energies of 22 transition metals missed by 0.4 eV per atom on average, and a compound carries its elements' errors in proportion.", "The states at the Fermi level are averaged over about 0.1 eV.", "A label such as Ti1 counts that element's sites, in the structure's order.", "The formation energy is relative to ω-Ti (lower in r²SCAN than its usual form) and α-Ga."], "caution": "Some of these results are doubtful; see the notes after them.", "structure": {"cell": {"a": 3.069, "b": 14.036, "c": 4.543}, "sites": [["Ti", "4c", 0, 0.0651, 0.25], ["Ti", "4c", 0, 0.734, 0.25], ["Ga", "4c", 0, 0.3935, 0.25]], "relaxed_in": "r²SCAN", "before_relaxation": {"source": "a calculated one from the Open Quantum Materials Database", "space_group": "Cmcm", "cell": {"a": 2.999, "b": 14.076, "c": 4.586}, "sites": [["Ti", "4c", 0, 0.0677, 0.25], ["Ti", "4c", 0, 0.7323, 0.25], ["Ga", "4c", 0, 0.3941, 0.25]]}}, "values": {"formation_energy_eV_per_atom": -0.401, "energy_above_hull_meV_per_atom": 58, "cohesive_energy_eV_per_atom": 4.47, "band_gap_eV": 0.0, "states_at_fermi_level_per_eV_per_atom": 0.6, "unenhanced_sommerfeld_coefficient_mJ_per_K2_per_mol_of_atoms": 1.41, "density_g_per_cm3": 5.62, "volume_Å3_per_atom": 16.31, "magnetic_order": "antiferromagnetic", "kind_of_order_is_decided_in_this_method": true, "net_moment_μB_per_formula_unit": 0.0, "dimensions_of_bonding": 3, "is_polar": false, "nearest_neighbours_Å": {"Ti–Ga": 2.71}, "neighbours": {"Ti1": "6 Ga (4 at 2.80 and 2 at 2.86 Å) and 6 Ti (2 at 2.82, 2 at 2.92 and 2 at 3.07 Å) [anticuboctahedron]", "Ti2": "4 Ga (2 at 2.71 and 2 at 2.89 Å) and 8 Ti (4 at 2.78, 2 at 2.82 and 2 at 3.07 Å) [anticuboctahedron]", "Ga": "10 Ti at 2.71 to 2.89 Å and 2 Ga at 3.07 Å [anticuboctahedron]"}, "lowest_mixture_of_other_formulas": [{"formula": "Ti5Ga3", "space_group": "I4/mcm", "share_of_atoms": 0.667, "formation_energy_eV_per_atom": -0.507, "structure_is_from": "the Materials Project"}, {"formula": "Ti3Ga", "space_group": "P6_3/mmc", "share_of_atoms": 0.333, "formation_energy_eV_per_atom": -0.346, "structure_is_from": "the Materials Project"}], "energy_above_that_mixture_meV_per_atom": 52}, "measured": ["Measured on Ti2Ga (P63/mmc): formation enthalpy -117 kJ/mol (powder, 298 K, direct synthesis calorimetry).", "Measured on Ti2Ga (P63/mmc): formation enthalpy -0.4042 eV/atom (powder, 298 K, direct synthesis calorimetry).", "Measured on Ti2Ga (P63/mmc): volume 16.15 Å³/atom (diffraction)."], "notes_on_the_results": {"notes": ["The crystal lies 58 meV per atom above another structure of this formula, a measured one (COD 1522382) in space group P6_3/mmc. That structure has a formation energy of −0.460 eV per atom and 16.1 Å³ per atom, and is listed with 6 atoms in its primitive cell. On its own mesh of k-points, that structure's gap is zero in r²SCAN.", "Only some starts reach its moments, and DFT often gives such a metal moments that the real one lacks, so this one's may not be real.", "In its magnetic order, a distortion strains the crystal by up to 0.3% and shifts atoms by up to 0.02 Å, which is averaged out in the structure that is given."]}, "run_times": {"relaxation_and_ground_state": ["The learned potential PET-MAD, first guess at the structure, which DFT may not use (6 atoms): 8 s on 4 vCPUs (AMD EPYC).", "r²SCAN single point, 19 runs: from 7 s (6 atoms, 360 k-points, light settings) to 38 s (12 atoms, 200 k-points, spin-polarised, light settings) on 4 vCPUs (Intel Xeon), summing to 6.3 min.", "r²SCAN single point, 8 runs (12 atoms, spin-polarised): from 8 s (180 k-points, light settings) to 32 s (192 k-points, light settings) on 16 vCPUs, summing to 2.8 min.", "r²SCAN relaxation, 3 runs (spin-polarised): from 20 s to 36 s (both of those: 6 atoms, 400 k-points, 6 steps) on 16 vCPUs (Intel Xeon), summing to 86 s.", "r²SCAN relaxation (6 atoms, 360 k-points, 7 steps): 24 s on 4 vCPUs (Intel Xeon).", "r²SCAN single point with band energies (12 atoms, 448 k-points, bands at 327 k-points, spin-polarised): 57 s on 16 vCPUs (Intel Xeon).", "Together these used 1.8 vCPU-hours."]}}